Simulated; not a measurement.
{"formula": "C3H4FeO5", "space_group": "Pc", "property": "electric field gradients and quadrupole couplings", "method": {"name": "r²SCAN+U+rVV10 (U = 2.5 eV on Fe)", "program": "dft", "known_error": "In our tests on 74 crystals, none a known magnet or with a U, 83 quadrupole couplings lay typically 10% from the measured ones, but small ones can be far off, and in four salts with nearly degenerate d orbitals Fe's Mössbauer splittings were mostly 1.6 to 3 times too large."}, "notes": ["The gradients are for atoms at rest. Vzz is the tensor's principal value of largest size. A coupling is the size of eQVzz/h, for the isotope's tabulated quadrupole moment Q (Stone, IAEA, INDC(NDS)-0833, 2021). A site's number counts its element's sites in the structure's order.", "The gradients are those of the magnetic state, whose order, uneven filling of the orbitals or slight distortion can give a site a gradient or an asymmetry that the structure's symmetry forbids. Where it makes a site's atoms differ, the largest is given. An NQR line leaves out the hyperfine field of that order, which would split it.", "Our tests had no ²H. Where water or a CH₃, NH₃ or NH₄ group turns, a measured coupling is an average, and can be far smaller.", "The remaining notes are on the crystal's structure and ground state.", "In our tests on oxides, the gap in r²SCAN with a U missed measured ones by 0.5 eV on average, and was about as often too wide as too narrow.", "r²SCAN+U+rVV10 can choose the wrong magnetic order, or give one to a crystal that really has none."], "caution": "The crystal's structure or ground state is in some doubt; see the notes after the results.", "values": {"sites": {"Fe1": {"Vzz_1e21_V_per_m2": 19.1, "asymmetry": 0.23}, "Fe2": {"Vzz_1e21_V_per_m2": 19.3, "asymmetry": 0.18}, "H1": {"Vzz_1e21_V_per_m2": 3.77, "asymmetry": 0.13, "isotope": "2H", "quadrupole_coupling_size_MHz": 0.261, "highest_NQR_line_MHz": 0.204}, "H2": {"Vzz_1e21_V_per_m2": 2.74, "asymmetry": 0.07, "isotope": "2H", "quadrupole_coupling_size_MHz": 0.19, "highest_NQR_line_MHz": 0.146}, "H3": {"Vzz_1e21_V_per_m2": 2.8, "asymmetry": 0.09, "isotope": "2H", "quadrupole_coupling_size_MHz": 0.193, "highest_NQR_line_MHz": 0.149}, "H4": {"Vzz_1e21_V_per_m2": 2.7, "asymmetry": 0.08, "isotope": "2H", "quadrupole_coupling_size_MHz": 0.187, "highest_NQR_line_MHz": 0.144}, "H5": {"Vzz_1e21_V_per_m2": 2.75, "asymmetry": 0.09, "isotope": "2H", "quadrupole_coupling_size_MHz": 0.19, "highest_NQR_line_MHz": 0.147}, "H6": {"Vzz_1e21_V_per_m2": 2.72, "asymmetry": 0.09, "isotope": "2H", "quadrupole_coupling_size_MHz": 0.188, "highest_NQR_line_MHz": 0.145}, "H7": {"Vzz_1e21_V_per_m2": 2.74, "asymmetry": 0.08, "isotope": "2H", "quadrupole_coupling_size_MHz": 0.19, "highest_NQR_line_MHz": 0.146}, "H8": {"Vzz_1e21_V_per_m2": 3.72, "asymmetry": 0.15, "isotope": "2H", "quadrupole_coupling_size_MHz": 0.257, "highest_NQR_line_MHz": 0.202}, "C1": {"Vzz_1e21_V_per_m2": 3.73, "asymmetry": 0.4}, "C2": {"Vzz_1e21_V_per_m2": 3.76, "asymmetry": 0.41}, "C3": {"Vzz_1e21_V_per_m2": 3.75, "asymmetry": 0.22}, "C4": {"Vzz_1e21_V_per_m2": 4.77, "asymmetry": 0.05}, "C5": {"Vzz_1e21_V_per_m2": 4.78, "asymmetry": 0.07}, "C6": {"Vzz_1e21_V_per_m2": 3.73, "asymmetry": 0.22}, "O1": {"Vzz_1e21_V_per_m2": 9.91, "asymmetry": 0.78, "Vzz_axis": "towards a neighbouring C", "isotope": "17O", "quadrupole_coupling_size_MHz": 6.13, "highest_NQR_line_MHz": 1.68}, "O2": {"Vzz_1e21_V_per_m2": -12.1, "asymmetry": 0.47, "Vzz_axis": "at 85° to its shortest bond (to C)", "isotope": "17O", "quadrupole_coupling_size_MHz": 7.5, "highest_NQR_line_MHz": 2.16}, "O3": {"Vzz_1e21_V_per_m2": -12.1, "asymmetry": 0.47, "Vzz_axis": "at 85° to its shortest bond (to C)", "isotope": "17O", "quadrupole_coupling_size_MHz": 7.49, "highest_NQR_line_MHz": 2.16}, "O4": {"Vzz_1e21_V_per_m2": 9.97, "asymmetry": 0.75, "Vzz_axis": "towards a neighbouring C", "isotope": "17O", "quadrupole_coupling_size_MHz": 6.17, "highest_NQR_line_MHz": 1.7}, "O5": {"Vzz_1e21_V_per_m2": -17.1, "asymmetry": 0.73, "Vzz_axis": "at 87° to the line to its nearest atom, an H", "isotope": "17O", "quadrupole_coupling_size_MHz": 10.6, "highest_NQR_line_MHz": 2.92}, "O6": {"Vzz_1e21_V_per_m2": -12.3, "asymmetry": 0.47, "Vzz_axis": "at 85° to its shortest bond (to C)", "isotope": "17O", "quadrupole_coupling_size_MHz": 7.62, "highest_NQR_line_MHz": 2.2}, "O7": {"Vzz_1e21_V_per_m2": -11.2, "asymmetry": 0.7, "Vzz_axis": "at 85° to its shortest bond (to C)", "isotope": "17O", "quadrupole_coupling_size_MHz": 6.91, "highest_NQR_line_MHz": 1.92}, "O8": {"Vzz_1e21_V_per_m2": -12.3, "asymmetry": 0.47, "Vzz_axis": "at 85° to its shortest bond (to C)", "isotope": "17O", "quadrupole_coupling_size_MHz": 7.6, "highest_NQR_line_MHz": 2.19}, "O9": {"Vzz_1e21_V_per_m2": -10.9, "asymmetry": 0.74, "Vzz_axis": "at 86° to its shortest bond (to C)", "isotope": "17O", "quadrupole_coupling_size_MHz": 6.75, "highest_NQR_line_MHz": 1.86}, "O10": {"Vzz_1e21_V_per_m2": -17.6, "asymmetry": 0.71, "Vzz_axis": "at 89° to the line to its nearest atom, an H", "isotope": "17O", "quadrupole_coupling_size_MHz": 10.9, "highest_NQR_line_MHz": 3.03}}}, "structure": {"cell": {"a": 9.255, "b": 6.056, "c": 9.282, "beta": 98.91}, "sites": [["Fe", "2a", 0, 0.2462, 0], ["Fe", "2a", 0.2787, 0.255, 0.5441], ["H", "2a", 0.3795, 0.1034, 0.2084], ["H", "2a", 0.5874, 0.2163, 0.1384], ["H", "2a", 0.5636, -0.0119, 0.4986], ["H", "2a", 0.6116, 0.0703, 0.6832], ["H", "2a", 0.7034, 0.4501, 0.8776], ["H", "2a", 0.6483, 0.4284, 0.5352], ["H", "2a", 0.7327, 0.2623, 0.4141], ["H", "2a", 0.8855, 0.3983, 0.6329], ["C", "2a", 0.0531, 0.1056, 0.2996], ["C", "2a", 0.2269, 0.3943, 0.8279], ["C", "2a", 0.3605, 0.4718, 0.2956], ["C", "2a", 0.5496, 0.0492, 0.1102], ["C", "2a", 0.7302, 0.4262, 0.4626], ["C", "2a", 0.922, 0.0324, 0.725], ["O", "2a", 0.1025, 0.0686, 0.4328], ["O", "2a", 0.1025, 0.2429, 0.2203], ["O", "2a", 0.1765, 0.2589, 0.7326], ["O", "2a", 0.177, 0.4323, 0.9456], ["O", "2a", 0.3958, 0.0332, 0.1181], ["O", "2a", 0.4163, 0.4636, 0.6888], ["O", "2a", 0.4003, 0.3052, 0.373], ["O", "2a", 0.8699, 0.0251, 0.0985], ["O", "2a", 0.8794, 0.1956, 0.7917], ["O", "2a", 0.8718, 0.4808, 0.5418]], "relaxed_in": "r²SCAN+U+rVV10 (U = 2.5 eV on Fe)", "starting_structure": "a measured one from the Crystallography Open Database"}, "ground_state": {"method": "r²SCAN+U+rVV10", "program": "dft", "energy_above_hull_meV_per_atom": 160, "magnetic_order": "antiferromagnetic"}, "notes_on_the_results": {"notes": ["By Löwdin's projections, O10's p orbital along the axis of Vzz holds 1.94 electrons, and the two across it 1.51 each on average; O5's p orbital along the axis of Vzz holds 1.93 electrons, and the two across it 1.51 each on average; O6's p orbital along the axis of Vzz holds 1.82 electrons, and the two across it 1.51 each on average. These counts move charge from anions to cations, so they compare only between sites with like neighbours, and to about 0.03 electron. In our tests such counts followed large changes of a gradient, but not always those of about 10%.", "The remaining notes are on the crystal's structure and ground state.", "The crystal's relaxation moved far from the starting structure.", "Its volume ends 5% smaller than in the measured structure from which it began. The calculation leaves out thermal and zero-point expansion.", "The electrons with a U may settle in several states, and this is the lowest that a search found in this cell."]}, "run_times": {"this_property": ["r²SCAN+U+rVV10 single point with electric field gradients (52 atoms, 72 k-points, spin-polarised): 3.3 min on 16 vCPUs (AMD EPYC).", "r²SCAN+U+rVV10 single point (52 atoms, 72 k-points, spin-polarised): 4.4 min on 16 vCPUs (AMD EPYC).", "Together these used 2.1 vCPU-hours."]}}